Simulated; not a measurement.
{"formula": "SrPtAu", "space_group": "Imma", "property": "plasma frequency and Fermi velocity", "method": {"name": "r²SCAN", "program": "The DFT code and BoltzTraP2 26.3.1", "known_error": "In our tests on 28 metals, its plasma frequencies missed the measured ones by 13% in the median and were mostly too high, most of all in the magnets Fe and FeSn, at 1.7 and 2.6 times the measured."}, "notes": ["BoltzTraP2 interpolated the bands from 280 irreducible k-points. The sums over the Fermi surface are at 300 K, without spin–orbit coupling. The plasma frequency is Drude's, unscreened. All electrons are taken to have one mean free path λ, which isn't calculated. Correlations that make electrons heavier are left out."], "structure": {"cell": {"a": 5.622, "b": 5.69, "c": 7.926}, "sites": [["Sr", "4e", 0, 0.25, 0.6286], ["Pt", "4a", 0, 0, 0], ["Au", "4c", 0.25, 0.25, 0.25]], "relaxed_in": "r²SCAN", "starting_structure": "a calculated one from the Alexandria database"}, "values": {"plasma_frequency_eV": 3.52, "rms_fermi_velocity_1e5_m_per_s": 6.47, "resistivity_times_mean_free_path_1e-16_ohm_m2": 27.0, "lowest_plasma_frequency_eV": 3.29, "highest_plasma_frequency_eV": 3.72, "resistivity_times_mean_free_path_along_best_axis_1e-16_ohm_m2": 25.0, "resistivity_times_mean_free_path_along_worst_axis_1e-16_ohm_m2": 29.0}, "ground_state": {"method": "r²SCAN", "program": "dft", "energy_above_hull_meV_per_atom": 68, "magnetic_order": "none"}, "notes_on_the_results": {"notes": ["The plasma frequency is 3.72 eV along a, 3.52 along c and 3.29 along b, with a root mean square of 3.52. On their own k-mesh, these sums have 0.24 states per eV and atom at the Fermi level.", "The resistivity times λ is 25.0 × 10⁻¹⁶ Ω m² along a, 27.4 along c and 29.0 along b, with a harmonic mean of 27.0."]}, "run_times": {"this_property": ["r²SCAN single point with band energies (6 atoms, 7×7×7 k-mesh, bands at 102 k-points): 16 s on 4 vCPUs (AMD EPYC).", "r²SCAN single point with band energies, 2 runs (6 atoms, 7×7×7 k-mesh): 7 s (bands at 280 k-points) and 13 s (bands at 320 k-points) on 16 vCPUs (AMD EPYC).", "BoltzTraP2, band interpolation and Boltzmann transport, 2 runs (6 atoms, 7 bands): 9 s (102 irreducible k-points) and 11 s (280 irreducible k-points) on 4 vCPUs (AMD EPYC).", "Together these used 7.7 vCPU-minutes."]}}